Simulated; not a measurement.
{"material": "amorphous Hf₅₄Si₂₉La₁₇ oxide", "family": "amorphous high-κ oxides", "design": {"base": "Hf", "second": "La", "second_percent": 17, "third": "Si", "third_percent": 29, "fourth": null, "fourth_percent": 0, "nitrogen": 0}, "nominal_atomic_percent": {"Hf": 18.52, "La": 5.83, "O": 65.69, "Si": 9.95}, "method": "The learned potential PET-MAD-S 1.6 cooled 6 melts of about 101 atoms (starting temperature 4300 to 4500 K) at 95 to 99 K/ps, with its pressure corrected to DFT's, to 45% of their starting temperature, and then to 300 K in a few ps. r²SCAN+rVV10 then relaxed each glass's atoms and volume at 0 K. Springs kept the hot anions from pairing. So fast a quench leaves more disorder than a real glass has, and the composition may really crystallise or unmix. VASP then calculated the cells in r²SCAN+rVV10 at one k-point, without spin. A cell counts as relaxed if no force is over 0.15 eV/Å. A learned potential proposes how the ions follow a strain or a field, and directions in which it slides are pinned. That can leave one cell's modulus a fifth too high. The moduli are Voigt's averages, an upper bound. Neighbours are counted within 1.32 times the cation's usual distance to its three nearest anions, and their means are over the cations. The mean bond length averages each kind of bond's median. The formation energy is from the elements' crystals and molecules, whose runs had their own cutoff and k-meshes, with no correction. The electrons' responses are plain r²SCAN's. The spectrum is of independent electrons on a finer mesh, with the empty bands raised by HSE06's shift. Tauc's line is fitted where α is 30,000 to 200,000 per cm, and no gap is given where it ends well below the cells' lowest transitions. The index is at 633 nm, from ε∞ in a finite field, with that spectrum's dispersion.", "check_against_measurements": {"summary": "Against measurements on dense films and bulk glasses of oxides and oxynitrides, this method's mean error, and its root-mean-square error in a change, were: density 1% low and 5% (45 cases); Young's modulus 18% low and 21% (29 cases); index 1% high and 3% (34 cases); dielectric constant κ 3% low and 37% (76 cases); Tauc gap 13% low and 23% (31 cases, and 1 with no value). Over amorphous materials of all sorts, they were 1% high and 2% for 50 bond lengths, and 1% high and 13% for 53 coordination numbers. No formation energy or thermal conductivity was compared.", "properties": {"density": {"bar": "met", "least_change_taken_as_resolved": "12%"}, "Young's modulus": {"bar": "missed, with an error in a change of 21% (23% among films), against a bar of 11% and 64% for predicting no change", "least_change_taken_as_resolved": "26%"}, "refractive index": {"bar": "missed, with an error in a change of 4.1% among films, against a bar of 3.5% and 19% for predicting no change", "least_change_taken_as_resolved": "7%"}, "dielectric constant κ": {"bar": "missed, with an error in a change of 37% (45% among films), against a bar of 15% and 90% for predicting no change", "least_change_taken_as_resolved": "57%"}, "Tauc gap": {"bar": "missed, with an error in a change of 23%, against a bar of 9% and 39% for predicting no change", "least_change_taken_as_resolved": "26%"}, "mean bond length": {"bar": "missed, with an error in a change of 2.7% among films, against a bar of 2% and 22% for predicting no change", "least_change_taken_as_resolved": "4%"}, "mean coordination number": {"bar": "missed, with an error in a change of 13% (15% among films), against a bar of 10% and 69% for predicting no change", "least_change_taken_as_resolved": "17%"}}}, "density_g_per_cm3": {"mean": 6.821, "standard_error": 0.064, "cells": 6}, "youngs_modulus_gpa": {"mean": 99.665, "standard_error": 4.811, "cells": 6}, "refractive_index": {"mean": 1.913, "standard_error": 0.01, "cells": 4}, "static_dielectric_constant": {"mean": 15.238, "standard_error": 0.742, "cells": 4}, "tauc_gap_ev": {"mean": 5.866, "standard_error": 0.055, "cells": 4}, "mean_coordination": {"mean": 5.707, "standard_error": 0.044, "cells": 6}, "mean_bond_length_angstrom": {"mean": 2.097, "standard_error": 0.003, "cells": 6}, "formation_energy_ev_per_atom": {"mean": -3.519, "standard_error": 0.01, "cells": 6}, "reuss_lower_bound_on_youngs_modulus_gpa": 89.038, "neighbours": {"Hf": {"O": {"number": 6.045, "median_distance_angstrom": 2.088}}, "La": {"O": {"number": 7.472, "median_distance_angstrom": 2.533}}, "O": {"Hf": {"number": 1.701, "median_distance_angstrom": 2.088}, "La": {"number": 0.676, "median_distance_angstrom": 2.533}, "Si": {"number": 0.606, "median_distance_angstrom": 1.634}}, "Si": {"O": {"number": 4.017, "median_distance_angstrom": 1.634}}}, "spectrum": {"note": "Near and below the gap it includes the defect states that so fast a quench leaves.", "photon_energy_ev": [4.9, 5.4, 5.9, 6.4, 6.9, 7.4, 7.9, 8.4, 8.9], "epsilon_2": [0.0, 0.001, 0.044, 0.341, 1.17, 2.493, 3.449, 3.942, 4.177]}, "notes_on_the_results": {"remarks": ["Cell 1's response to a field is kept, but is doubtful. ", "HSE06's highest filled and lowest empty levels at Γ, which may be a defect's, lie 5.63, 5.56, 5.47, 5.33 eV apart in the cells. It puts the six levels on each side of the gap 1.24 eV further apart, on average, than r²SCAN does.", "Tauc's line is fitted to the cells' mean r²SCAN spectrum of independent electrons, raised by that much, where α is 30,000 to 200,000 cm⁻¹. α first reaches 10,000 cm⁻¹ at 6.05 eV and 100,000 cm⁻¹ at 6.70 eV.", "The cells' own indices are 1.896, 1.943, 1.907, 1.907, and those cells' mean density is 6.813 g/cm³."]}, "run_times": ["melt and quench on the learned potential PET-MAD-S 1.6 (with VASP's single points, to correct its pressure), 6 runs (99 to 102 atoms): 6,871 to 7,518 s each on 4 vCPUs (AMD EPYC).", "r²SCAN+rVV10 relaxation in VASP, 6 runs (99 to 102 atoms): 841 to 6,622 s each on 16 vCPUs (AMD EPYC, Intel Xeon).", "r²SCAN response to a field in VASP, 4 runs (99 to 102 atoms): 2,326 to 4,687 s each on 16 vCPUs (AMD EPYC).", "a step, with no result: 6,052 s on 16 vCPUs (AMD EPYC).", "r²SCAN+rVV10 force constants in VASP, 4 runs (99 to 102 atoms): 972 to 1,205 s each on 16 vCPUs (AMD EPYC, Intel Xeon).", "r²SCAN+rVV10 elastic constants in VASP, 6 runs (99 to 102 atoms): 1,638 to 4,924 s each on 16 vCPUs (AMD EPYC).", "HSE06 levels in VASP, 4 runs (99 to 102 atoms): 317 to 794 s each on 16 vCPUs (AMD EPYC, Intel Xeon).", "r²SCAN optical spectrum in VASP, 4 runs (99 to 102 atoms): 890 to 2,234 s each on 16 vCPUs (AMD EPYC)."]}